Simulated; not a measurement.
{"formula": "CaY2Se4", "space_group": "Imma", "property": "orbital make-up of the electronic states", "method": {"name": "r²SCAN+rVV10, with Löwdin's projections of the states", "program": "our DFT code", "known_error": "In our tests on 61 crystals, our DFT code and VASP agreed within 0.05 eV on a centre and 1 point on a share nine times in ten, but another choice of orbitals often changes a share by 10 to 60% of itself, and typically moves a centre by 0.1 eV, or by 0.3 for an early metal's d and 0.7 for a metal's p."}, "notes": ["Our DFT code projects the states on free atoms' orbitals, made orthogonal by Löwdin's method, and our own script averages over energy, so counts and shares are approximate.", "A shell's centre is the mean energy of the middle 80% of its filled states, over all its element's atoms, and its marks are the means around their 10% and 90% points. Its count includes its share of the bonds, so a formally empty shell has one too.", "Energies are from the valence-band top, and states are counted down to −17 eV. A shell may have gaps between its marks, so its centre is a mean and needn't be a level. Weight in a distant band can pull a mark far out, and the centre too.", "The shares of the highest filled and the lowest empty state are means over any states that are degenerate with them. Those within 0.3 eV can differ, since a flatter band nearby can outweigh that state.", "The rest of the states lies in shells that aren't named, such as most elements' outer s, or in no orbital, as between the atoms. Most metals' empty p shells aren't projected on, so their neighbours' counts and shares take in part of that weight.", "The empty d shell of Ca is projected on for the shares, and not for the counts.", "The d shells of Ca and Y are wide enough to take in part of the neighbours' states, so their weight in the filled states can be too high.", "These states are calculated without spin–orbit coupling, which would split Se 4p.", "The remaining notes are on the crystal's structure and ground state.", "The gap in r²SCAN+rVV10 is typically 20 to 30% too narrow, by our tests."], "caution": "The crystal's structure or ground state is in some doubt; see the notes after the results.", "structure": {"cell": {"a": 8.254, "b": 8.269, "c": 11.444}, "sites": [["Ca", "4a", 0, 0, 0], ["Y", "4b", 0, 0, 0.5], ["Y", "4c", 0.25, 0.25, 0.25], ["Se", "8h", 0, 0.0113, 0.2534], ["Se", "8i", 0.2434, 0.25, 0.5011]], "relaxed_in": "r²SCAN+rVV10", "starting_structure": "a calculated one from the Alexandria database"}, "values": {"filled_shells": {"Y 4d": {"electrons_per_atom": 1.8, "centre_eV": null, "lower_mark_eV": null, "upper_mark_eV": -1.2}, "Se 4p": {"electrons_per_atom": 4.9, "centre_eV": -1.95, "lower_mark_eV": -3.2, "upper_mark_eV": -0.7}}, "shares_within_0.3_eV_of_the_valence_band_top_percent": {"Se 4p": 95, "Y 4d": 3, "Ca 3d": 1, "the rest": 2}, "shares_within_0.3_eV_of_the_conduction_band_bottom_percent": {"Y 4d": 69, "Ca 3d": 22, "Se 4p": 4, "the rest": 4}, "shares_of_the_highest_filled_state_percent": {"Se 4p": 99, "the rest": 1}, "shares_of_the_lowest_empty_state_percent": {"Y 4d": 71, "Ca 3d": 23, "Se 4p": 2, "the rest": 4}}, "ground_state": {"method": "r²SCAN+rVV10", "program": "our DFT code", "energy_above_hull_meV_per_atom": 18, "magnetic_order": "none"}, "notes_on_the_results": {"notes": ["Part of Y 4d lies far down, among the s bands, which pull its lower mark down to −10.8 eV, and can pull its centre too, which comes out at −2.94 eV, so neither is given as a value.", "The remaining notes are on the crystal's structure and ground state.", "The crystal lies 18 meV per atom above another structure of this formula, one built by analogy with a form of CaY₂S₄, in space group Pnma."]}, "run_times": {"this_property": ["Our DFT code, r²SCAN+rVV10 single point with density of states, 2 runs (14 atoms, 5×5×5 k-mesh, 10×10×10 k-mesh for the density of states): 50 to 53 s each on 16 vCPUs (AMD EPYC).", "Of these, the runs added for the analysis of the shells (methods run: r²SCAN+rVV10) used 14 vCPU-minutes.", "Of these, the runs added for the analysis of the band edges (methods run: r²SCAN+rVV10) used 13 vCPU-minutes.", "A calculation may also rest on runs that weren't added for it."]}}